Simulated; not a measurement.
{"formula": "K3NpO4(O2)", "space_group": "P2_1/c", "property": "relaxed structure and formation energy", "method": {"name": "r²SCAN", "program": "dft", "known_error": "On compounds of Pa to Cm in our tests, with or without rVV10, it missed over 50 measured formation enthalpies by 0.07 to 0.08 eV per atom and 147 volumes by 2.2% on average."}, "notes": ["A learned potential took the relaxation's first steps, and DFT finished it. No distortion of lower symmetry was looked for, except any that an order of spins or orbitals brings, so the crystal may be unstable against one.", "The values with spin–orbit coupling rest on a further run, with no atom moved. All the others leave it out. With Pa to Cm we haven't tested the coupling's effect on the formation energy against measurement, and it can differ much between functionals and between programs.", "The hull is built from a list of measured and predicted phases of these elements, in the same method. Most of those were relaxed by a learned potential and then loosely by DFT, which in a few left the potential's cell as it was.", "In our tests the cohesive energies of Th to Cm missed by up to 1 eV per atom.", "A label such as K1 counts that element's sites, in the structure's order.", "The formation energy is relative to bcc K, α-Np and O₂ molecules.", "Our list of phases has no other structure of this formula, so none was compared.", "Neptunium has no stable isotope, so this crystal is radioactive.", "Where empty 5f levels set the gap, that in r²SCAN can be far narrower than a hybrid functional's, and we haven't tested it against measurement."], "values": {"formation_energy_eV_per_atom": -2.149, "energy_above_hull_meV_per_atom": 40, "cohesive_energy_eV_per_atom": 4.54, "band_gap_eV": 0.87, "gap_is_direct": false, "least_direct_gap_eV": 0.92, "density_g_per_cm3": 4.4, "volume_Å3_per_atom": 17.01, "magnetic_order": "none", "formation_energy_with_spin_orbit_eV_per_atom": -2.182, "band_gap_with_spin_orbit_eV": 0.78, "least_direct_gap_with_spin_orbit_eV": 0.83, "dimensions_of_bonding": 3, "is_polar": false, "nearest_neighbours_Å": {"O–O": 1.45, "Np–O": 1.88, "K–O": 2.67}, "neighbours": {"K1": "8 O at 2.73 to 3.26 Å [distorted KO₈ hexagonal bipyramid; 2 more O at 3.88 Å]", "K2": "7 O at 2.67 to 2.82 Å", "Np": "6 O (2 at 1.88, 2 at 1.94 and 2 at 2.32 Å) [NpO₆ octahedron, uneven bonds, angles 83 to 97°]", "O1": "1 O at 1.45 Å, 1 Np at 2.32 Å and 3 K (1 at 2.67, 1 at 2.68 and 1 at 2.73 Å)", "O2": "1 Np at 1.94 Å and 4 K at 2.78 to 2.92 Å", "O3": "1 Np at 1.88 Å and 4 K (3 at 2.71 to 2.83 and 1 at 3.26 Å)"}, "shortest_distances_of_other_pairs_Å": {"K–K": 3.52, "K–Np": 3.68}, "lowest_mixture_of_other_formulas": [{"formula": "K2NpO4", "space_group": "I4/mmm", "share_of_atoms": 0.7, "formation_energy_eV_per_atom": -2.722, "structure_is_from": "the Materials Project"}, {"formula": "KO2", "space_group": "Immm", "share_of_atoms": 0.3, "formation_energy_eV_per_atom": -0.945, "structure_is_by_analogy": true}], "energy_above_that_mixture_meV_per_atom": 40}, "structure": {"cell": {"a": 5.374, "b": 6.542, "c": 10.989, "beta": 118.33}, "sites": [["K", "2a", 0, 0, 0], ["K", "4e", 0.2683, 0.0434, 0.7645], ["Np", "2d", 0.5, 0, 0.5], ["O", "4e", 0.0861, 0.5884, 0.0046], ["O", "4e", 0.2913, 0.0309, 0.3012], ["O", "4e", 0.4731, 0.2162, 0.0194]], "relaxed_in": "r²SCAN", "before_relaxation": {"source": "a calculated one from the Alexandria database", "space_group": "P2_1/c", "cell": {"a": 5.474, "b": 6.646, "c": 11.172, "beta": 118.57}, "sites": [["K", "2a", 0, 0, 0], ["K", "4e", 0.268, 0.0432, 0.7648], ["Np", "2d", 0.5, 0, 0.5], ["O", "4e", 0.0903, 0.5842, 0.0039], ["O", "4e", 0.2924, 0.0309, 0.3017], ["O", "4e", 0.4716, 0.2168, 0.0194]]}}, "notes_on_the_results": {"notes": ["The relaxed crystal is itself among the listed phases, one from Alexandria.", "No moments survive from a start with parallel spins.", "The band gap is indirect, from the zone-boundary point k = (0.5, 0.5, −0.5) to Γ. The least direct gap lies at the zone-boundary point k = (0.5, 0.5, −0.5). Here k is in the reciprocal axes of the conventional cell."]}, "run_times": {"relaxation_and_ground_state": ["The learned potential PET-OMat, first guess at the structure, which DFT may not use (20 atoms): 14 s on 4 vCPUs (AMD EPYC).", "r²SCAN single point, 4 runs (20 atoms): from 12 s (36 k-points) to 2.0 min (120 k-points) on 4 vCPUs, summing to 4.5 min.", "r²SCAN single point (20 atoms, 30 k-points, spin-polarised): 8 s on one H100 GPU.", "r²SCAN relaxation (20 atoms, 75 k-points, 7 steps): 58 s on 16 vCPUs (AMD EPYC).", "r²SCAN single point with band energies, 2 runs (20 atoms, 72 k-points): 42 s (bands at 47 k-points) and 2.2 min (bands at 125 k-points) on 4 vCPUs.", "r²SCAN+SOC single point with band energies (20 atoms, 36 k-points, bands at 13 k-points): 6 s on one H100 GPU.", "Together these used 46 vCPU-minutes and 14 s of an H100."]}}